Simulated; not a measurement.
{"formula": "SrTeS3", "space_group": "P2_1/m", "property": "Bader charges", "method": {"name": "r²SCAN+rVV10, with Bader's analysis of the density", "program": "our DFT code", "known_error": "In our tests on over 100 crystals, our DFT code's and VASP's mean charges of an element differed by 0.01 e in the median, and by about 0.3 e at most, in perchlorates, where our DFT code's match a calculation with all the electrons."}, "notes": ["Sites are numbered by element in the order of the structure's list, and are given only where an element's atoms differ by 0.05 e or more.", "A Bader charge is not an oxidation state: in a salt it's usually smaller, and in an alloy it also counts how the atoms share the space.", "Our own script averages the atoms' charges, and gives any maximum of the density on a bond between two like atoms of a non-metal or metalloid to those atoms.", "The values leave out spin–orbit coupling.", "The remaining notes are on the crystal's structure and ground state.", "Without spin–orbit coupling, a narrow gap in r²SCAN+rVV10 of a compound of Sb, Te, Hg or Tl can be too wide as well as too narrow."], "caution": "The crystal's structure or ground state is in some doubt; see the notes after the results.", "structure": {"cell": {"a": 7.777, "b": 3.961, "c": 8.25, "beta": 98.22}, "sites": [["Sr", "2e", 0.1599, 0.25, 0.2881], ["Te", "2e", 0.672, 0.25, 0.1709], ["S", "2e", 0.1185, 0.25, 0.9054], ["S", "2e", 0.5627, 0.25, 0.7941], ["S", "2e", 0.8179, 0.25, 0.4418]], "relaxed_in": "r²SCAN+rVV10", "starting_structure": "a calculated one from the Alexandria database"}, "values": {"mean_charges_e": {"Sr": 1.54, "Te": 1.29, "S": -0.94}, "charges_of_unlike_sites_e": {"S1": -0.9, "S2": -0.95, "S3": -0.98}, "mean_basin_volumes_Å3": {"Sr": 18.7, "Te": 20.4, "S": 28.9}}, "ground_state": {"method": "r²SCAN+rVV10", "program": "our DFT code", "energy_above_hull_meV_per_atom": 109, "magnetic_order": "none"}, "notes_on_the_results": {"notes": ["The remaining notes are on the crystal's structure and ground state.", "The crystal lies 109 meV per atom above another structure of this formula, one built by analogy with a form of SrSnS₃, in space group P2_12_12_1."]}, "run_times": {"this_property": ["Our DFT code, r²SCAN+rVV10 single point with Bader charges (10 atoms, 150 k-points): 37 s on 4 vCPUs (Intel Xeon)."]}}